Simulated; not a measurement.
{"formula": "Li3Ge3P7", "space_group": "P2_1/m", "property": "spin–orbit splittings at the band edges", "method": {"name": "r²SCAN with spin–orbit coupling", "program": "dft", "known_error": "In our tests on 11 semiconductors with no atom heavier than tellurium, r²SCAN's split-off energies were typically 5% under the measured ones (in Carrier and Wei, arXiv:cond-mat/0403409), while its gaps are usually too narrow, and its spin splittings have had only one test against measurement (Sakano et al., arXiv:1205.3005)."}, "notes": ["The bands, and so the gap, were made self-consistent with spin–orbit coupling, with no atom moved.", "The crystal has an inversion, which with time reversal keeps every level twofold, so no band's spins are split.", "Coordinates of k are in the reciprocal axes of the conventional cell."], "structure": {"cell": {"a": 6.51, "b": 7.405, "c": 10.884, "beta": 102.95}, "sites": [["Li", "2e", 0.1141, 0.25, 0.4767], ["Li", "2e", 0.6647, 0.25, 0.5657], ["Li", "2e", 0.7822, 0.25, 0.8428], ["Ge", "2e", 0.2457, 0.25, 0.2341], ["Ge", "4f", 0.2395, 0.0004, 0.7592], ["P", "2e", 0.1865, 0.25, 0.0132], ["P", "2e", 0.383, 0.25, 0.6839], ["P", "2e", 0.6118, 0.25, 0.3247], ["P", "4f", 0.1194, 0.505, 0.3112], ["P", "4f", 0.3259, 0.5131, 0.9819]], "relaxed_in": "r²SCAN", "starting_structure": "a guess, made by putting other elements into another crystal's structure, and relaxing or resizing it with learned potentials"}, "values": {"r²SCAN_gap_without_the_coupling_eV": 0.87, "r²SCAN_gap_with_the_coupling_eV": 0.87, "valence_top_at": "zone-boundary point k = (0, 0, 0.5)", "conduction_bottom_at": "zone-boundary point k = (0.5, 0, −0.5)", "valence_spin_splitting_meV": 0, "valence_spin_splitting_coefficient_α_eV_Å": 0, "conduction_spin_splitting_meV": 0, "conduction_spin_splitting_coefficient_α_eV_Å": 0}, "ground_state": {"method": "r²SCAN", "program": "dft", "energy_above_hull_meV_per_atom": 6, "magnetic_order": "none"}, "notes_on_the_results": {"notes": ["Without the coupling, neither edge is a threefold level that lies clear of the other bands, so no split-off energy is given.", "The remaining notes are on the crystal's structure and ground state.", "At its size, the gap in r²SCAN is typically 20 to 40% too narrow, by our tests, and can be under half the real one."]}, "run_times": {"this_property": ["r²SCAN+SOC single point with band energies (26 atoms, 36 k-points, with a search for the band edges over many further k-points): 38 s on 16 vCPUs (Intel Xeon)."]}}